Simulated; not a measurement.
{"formula": "FeCo14Ga", "space_group": "Cmmm", "property": "magnetic ground state among collinear orders", "method": {"name": "r²SCAN", "program": "dft", "known_error": "On metals of V to Ni other than oxides and halides in our tests, it told rightly whether a magnet has a net moment or is an antiferromagnet in 82 of 96, made strong magnets' net moments 14% too large on average, and gave moments to 13 of 22 that have no magnetic order. Its competing phases and elements may have used any of our builds. Put on one zero, their energies agreed within 0.13 meV per atom in nine of ten, but about one magnetic run in fifty ended in another state."}, "notes": ["The moments are spins alone, and a site's is that within a sphere whose radius is about 0.4 of its atom's shortest bond.", "A label such as Co2 counts that element's sites, in the structure's order.", "Moments that are too large can reverse the polarisation's sign, as they do in iron.", "r²SCAN puts the magnetic metals Cr, Fe and Co too low in energy beside many of their compounds, so one that has been made can seem unstable, most of all where that element is among its competing phases.", "In our tests r²SCAN made most magnetic metals' net moments too large, a few by over half. A weak moment can be several times too large, and even a large one may not be real."], "caution": "Some of these results are doubtful; see the notes after them.", "values": {"magnetic_order": "ferromagnetic", "kind_of_order_is_decided_in_this_method": true, "net_moment_μB_per_formula_unit": 29.18, "magnetisation_T": 1.9, "site_moments_μB": {"Fe": 2.97, "Co2": 2.08, "Co1": 2.04, "Co5": 2.08, "Co3": 1.8, "Co4": 2.05, "Co6": 1.95, "Ga": -0.04}, "spin_polarisation_at_fermi_level_percent": -68, "list_of_orders": [{"order": "parallel spins", "energy_meV_per_magnetic_atom": 0}, {"order": "spins opposed in none of the Co2–Co6 pairs at 2.40 Å, none of the Co4–Co5 pairs at 2.43 Å, none of the Co3–Fe pairs at 2.44 Å and all of the Co1–Co4 pairs at 2.44 Å", "energy_meV_per_magnetic_atom": 73}, {"order": "Co opposed to Fe (spins opposed in none of the Co2–Co6 pairs at 2.40 Å, none of the Co4–Co5 pairs at 2.43 Å, all of the Co3–Fe pairs at 2.44 Å and none of the Co1–Co4 pairs at 2.44 Å) (1.1 μB on Fe)", "energy_meV_per_magnetic_atom": 109}, {"order": "spins opposed in all of the Co2–Co6 pairs at 2.40 Å, all of the Co4–Co5 pairs at 2.43 Å, none of the Co3–Fe pairs at 2.44 Å and all of the Co1–Co4 pairs at 2.44 Å", "energy_meV_per_magnetic_atom": 169}]}, "structure": {"cell": {"a": 5.627, "b": 7.964, "c": 7.972}, "sites": [["Fe", "2a", 0, 0, 0], ["Co", "2c", 0.5, 0, 0.5], ["Co", "2d", 0, 0, 0.5], ["Co", "4e", 0.25, 0.25, 0], ["Co", "4f", 0.25, 0.25, 0.5], ["Co", "8n", 0, 0.2515, 0.2518], ["Co", "8o", 0.2451, 0, 0.2533], ["Ga", "2b", 0.5, 0, 0]], "relaxed_in": "r²SCAN", "starting_structure": "a calculated one from the Alexandria database"}, "ground_state": {"method": "r²SCAN", "program": "dft", "energy_above_hull_meV_per_atom": 14}, "notes_on_the_results": {"notes": ["By their coarse meshes of k-points, the list's energies can be several meV off.", "The polarisation is averaged over about 0.1 eV, and is negative since it favours the minority spin.", "The crystal's relaxation began in space group Amm2 with 16 atoms in the primitive cell, and ended within 0.03 Å of the higher symmetry of space group Cmmm.", "This is the lowest state found from 55 collinear starts. The list's distances and energies, per Fe or Co atom, are from rougher runs with fewer k-points, on the structure relaxed from parallel spins. The list leaves out further states, from +147 up."]}}